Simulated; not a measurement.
{"formula": "Sc6VBi2", "space_group": "P-62m", "property": "optical response and colour of a metal", "method": {"name": "r²SCAN", "program": "dft", "known_error": "In our tests on 21 metals, its reflectance near 633 nm missed the measured one by 4 percentage points in the median, but by 19 to 28 in copper, TiN and AuAl₂, and in an earlier test by 38 in VN."}, "notes": ["The spectrum is that of independent particles, without local fields or spin–orbit coupling. The free electrons' damping isn't calculated, but taken as 0.1 eV. The transitions between bands are smeared by 0.1 eV, and their lifetimes, which would smooth peaks and dips, are left out.", "A reflectance is a flat surface's at normal incidence, and the colour is that of its mirror reflection in daylight. They and ε are means over polarisations. The film is free-standing and has that mean ε, and the sunlight is AM1.5G. The sphere is far smaller than the wavelength, and a value for a range is a mean over photon energy. The dip is the lowest clear local minimum from 390 to 750 nm, and its place is only rough.", "These are the figures of the magnetic order that is given, and can change much with that order. The plasma energy and colour can be far off if the moments are false.", "The lowest plasmon is taken as the first energy at which ε₁ rises through zero with an ε₂ under 2, or under 5 if that zero is sharp. The strongest peak of energy loss can lie far higher. Over 8 eV ε₁ often grazes zero, so the plasmon can be many eV wide, and another zero could have counted. Its energy hasn't been tested against measurement.", "The remaining notes are on the crystal's structure and ground state.", "r²SCAN can give a metal moments that are too large, or that the real one lacks, and can choose the wrong order."], "structure": {"cell": {"a": 7.791, "c": 4.088}, "sites": [["Sc", "3f", 0.3969, 0, 0], ["Sc", "3g", 0.7618, 0, 0.5], ["V", "1a", 0, 0, 0], ["Bi", "2d", "1/3", "2/3", 0.5]], "relaxed_in": "r²SCAN", "starting_structure": "a calculated one from the Alexandria database"}, "values": {"unscreened_plasma_energy_of_free_electrons_eV": 1.5, "least_unscreened_plasma_energy_over_polarisations_eV": 1.08, "polarisation_of_plasmon_and_onset": "along c", "lowest_plasmon_eV": 13.78, "interband_onset_eV": null, "reflectance_percent": {"450 nm": 40, "550 nm": 44, "633 nm": 49, "650 nm": 49}, "permittivity_at_633_nm": {"ε1": 3.2, "ε2": 18}, "dip_in_reflectance": {"wavelength_nm": 480, "reflectance_percent": 39}, "interband_ε2": {"0.5 eV": 24, "0.75 eV": 22, "1 eV": 22, "1.25 eV": 23, "1.5 eV": 24, "2 eV": 17, "3 eV": 12, "5 eV": 8.9}, "colour_CIELAB": {"L*": 73, "a*": 2, "b*": 5, "C*": 6}, "sunlight_absorbed_by_an_opaque_piece_percent": 52, "daylight_through_a_10_nm_film_percent": 31, "width_of_hyperbolic_range_eV": 0.0, "absorption_of_a_small_sphere_in_water_um2_per_um3": {"400 to 700 nm": 15, "700 to 1350 nm": 4.8}, "mean_interband_ε2_from_800_to_2500_nm": 23}, "ground_state": {"method": "r²SCAN", "program": "dft", "energy_above_hull_meV_per_atom": 14, "magnetic_order": "ferrimagnetic"}, "notes_on_the_results": {"notes": ["The free electrons' plasma energy is 1.50 eV (1.1 across c and 2.1 along c). The plasmon is given for light polarised along c, where the crystal conducts best. That polarisation's ε₁ first rises through zero at 0.39 eV, but with an ε₂ of 19 that is too damped to count as a plasmon. The lowest zero that is sharp, or has little loss, is the plasmon at 13.78 eV.", "Up to 8 eV, the mean ε₂ of the transitions between bands has local peaks of 25 at 1.4 eV and 13 at 3.3 eV. For light polarised along c, the ε₂ of the transitions between bands is already over 1 at 0.3 eV, the lowest energy that is looked at, so no onset is given. A clear window, in which it stays under 1 just above the plasmon, is looked for only where the plasmon lies under 5 eV.", "At 633 nm, depending on the polarisation, it reflects 51% across c and 45% along c, a contrast of 5 points by the unrounded values.", "The absorption of a small sphere of it in water has no strong, clear peak between 0.5 and 5 eV, but rises to 57 μm² per μm³ by 5 eV. The sphere's plasmon needs ε₁ near −3.5 and a small ε₂.", "From 4.23 eV to 4.46 eV, ε₁ is negative for one polarisation and positive for another, and that is the widest of several such stretches. But to count as hyperbolic it has to be larger in size than ε₂ in both, and no such range is 0.05 eV wide. Within that stretch it comes nearest at 4.36 eV, where ε is −1.4 + 9.3i across c and 0.77 + 10i along c."]}, "run_times": {"this_property": ["r²SCAN single point with independent-particle optics (9 atoms, 588 k-points, 152 bands, k·p interpolation between the k-points, spin-polarised): 3.5 min on 4 vCPUs (AMD EPYC)."]}}